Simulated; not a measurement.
{"formula": "Sc4NiAl", "space_group": "F-43m", "property": "relaxed structure and formation energy", "method": {"name": "r²SCAN", "program": "dft", "known_error": "On alloys and other crystals with few anions or none in our tests, it missed measured formation enthalpies by 0.05 eV per atom and volumes by 1.5% on average. Its competing phases and elements may have used any of our builds. Put on one zero, their energies agreed within 0.13 meV per atom in nine of ten, but about one magnetic run in fifty ended in another state."}, "notes": ["A learned potential took the relaxation's first steps, and DFT finished it. No distortion of lower symmetry was looked for, except any that an order of spins or orbitals brings, so the crystal may be unstable against one.", "The hull is built from a list of measured and predicted phases of these elements, in the same method. Most of those were relaxed by a learned potential and then loosely by DFT, which in a few left the potential's cell as it was.", "In our tests the cohesive energies of 22 transition metals missed by 0.4 eV per atom on average, and a compound carries its elements' errors in proportion.", "The states at the Fermi level are averaged over about 0.1 eV.", "A label such as Sc1 counts that element's sites, in the structure's order.", "The formation energy is relative to hcp Sc (ferromagnetic in r²SCAN, unlike the real metal; the moments lower that metal by about 40 meV per Sc atom), ferromagnetic fcc Ni and fcc Al.", "Our list of phases has no other structure of this formula, so none was compared."], "caution": "Some of these results are doubtful; see the notes after them.", "structure": {"cell": {"a": 12.474}, "sites": [["Sc", "16e", 0.1017, 0.1017, 0.1017], ["Sc", "24f", 0.3124, 0, 0], ["Sc", "24g", 0.5595, 0.25, 0.25], ["Ni", "16e", 0.8935, 0.8935, 0.8935], ["Al", "16e", 0.3302, 0.3302, 0.3302]], "relaxed_in": "r²SCAN", "before_relaxation": {"source": "a calculated one from the Alexandria database", "space_group": "F-43m", "cell": {"a": 12.497}, "sites": [["Sc", "16e", 0.1023, 0.1023, 0.1023], ["Sc", "24f", 0.3131, 0, 0], ["Sc", "24g", 0.5598, 0.25, 0.25], ["Ni", "16e", 0.8936, 0.8936, 0.8936], ["Al", "16e", 0.3304, 0.3304, 0.3304]]}}, "values": {"formation_energy_eV_per_atom": -0.375, "energy_above_hull_meV_per_atom": 0, "cohesive_energy_eV_per_atom": 4.43, "band_gap_eV": 0.0, "states_at_fermi_level_per_eV_per_atom": 0.82, "unenhanced_sommerfeld_coefficient_mJ_per_K2_per_mol_of_atoms": 1.92, "density_g_per_cm3": 3.63, "volume_Å3_per_atom": 20.22, "magnetic_order": "ferromagnetic", "kind_of_order_is_decided_in_this_method": true, "net_moment_μB_per_formula_unit": 0.73, "dimensions_of_bonding": 3, "is_polar": false, "nearest_neighbours_Å": {"Sc–Ni": 2.6, "Al–Al": 2.83, "Sc–Al": 3.0}, "neighbours": {"Sc1": "3 Ni at 2.60 Å, 3 Al at 3.09 Å and 6 Sc (3 at 3.18 and 3 at 3.30 Å)", "Sc2": "2 Al at 3.00 Å, 2 Ni at 3.18 Å and 10 Sc (2 at 3.18, 4 at 3.30 and 4 at 3.31 Å)", "Sc3": "2 Ni at 2.60 Å (154° apart), 2 Al at 3.19 Å and 10 Sc (6 at 3.30 and 4 at 3.36 Å)", "Ni": "9 Sc (6 at 2.60 and 3 at 3.18 Å)", "Al": "3 Al at 2.83 Å and 9 Sc (3 at 3.00, 3 at 3.09 and 3 at 3.19 Å) [icosahedron]"}, "shortest_distances_of_other_pairs_Å": {"Ni–Ni": 3.76}, "lowest_mixture_of_other_formulas": [{"formula": "Sc6Ni2Al", "space_group": "Immm", "share_of_atoms": 0.75, "formation_energy_eV_per_atom": -0.366, "structure_is_from": "Alexandria"}, {"formula": "Sc2Al", "space_group": "P6_3/mmc", "share_of_atoms": 0.25, "formation_energy_eV_per_atom": -0.376, "structure_is_from": "the Materials Project"}], "energy_above_that_mixture_meV_per_atom": -7}, "notes_on_the_results": {"notes": ["The relaxed crystal is itself among the listed phases, one from Alexandria.", "DFT often gives a metal weak moments that the real one lacks, so this one's may not be real."]}, "run_times": {"relaxation_and_ground_state": ["The learned potential PET-OMat, first guess at the structure, which DFT may not use (24 atoms): 9 s on 4 vCPUs (AMD EPYC).", "r²SCAN single point, 2 runs (24 atoms): 27 s (5×5×5 k-mesh, light settings) and 36 s (3×3×3 k-mesh, spin-polarised) on 4 vCPUs (AMD EPYC).", "r²SCAN single point, 14 runs: from 12 s to 2.4 min (both of those: 24 atoms, 5×5×5 k-mesh, spin-polarised, light settings) on 16 vCPUs (AMD EPYC), summing to 7.9 min.", "r²SCAN relaxation (24 atoms, 5×5×5 k-mesh, spin-polarised, 5 steps): 37 s on 16 vCPUs (AMD EPYC).", "r²SCAN single point with band energies (24 atoms, 6×6×6 k-mesh, bands at 32 k-points, spin-polarised): 45 s on 16 vCPUs (AMD EPYC).", "Together these used 2.5 vCPU-hours."]}}